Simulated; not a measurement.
{"formula": "La2Pd4AgP3", "space_group": "P-4m2", "property": "plasma frequency and Fermi velocity", "method": {"name": "r²SCAN", "program": "The DFT code and BoltzTraP2 26.3.1", "known_error": "In our tests on 28 metals, its plasma frequencies missed the measured ones by 13% in the median and were mostly too high, most of all in the magnets Fe and FeSn, at 1.7 and 2.6 times the measured."}, "notes": ["BoltzTraP2 interpolated the bands from 276 irreducible k-points. The sums over the Fermi surface are at 300 K, without spin–orbit coupling. The plasma frequency is Drude's, unscreened. All electrons are taken to have one mean free path λ, which isn't calculated. Correlations that make electrons heavier are left out."], "values": {"plasma_frequency_eV": 3.43, "rms_fermi_velocity_1e5_m_per_s": 4.49, "resistivity_times_mean_free_path_1e-16_ohm_m2": 20.0, "lowest_plasma_frequency_eV": 2.38, "highest_plasma_frequency_eV": 3.85, "resistivity_times_mean_free_path_along_best_axis_1e-16_ohm_m2": 16.4, "resistivity_times_mean_free_path_along_worst_axis_1e-16_ohm_m2": 35.7}, "structure": {"cell": {"a": 4.272, "c": 10.188}, "sites": [["La", "2g", 0, 0.5, 0.2425], ["Pd", "1a", 0, 0, 0], ["Pd", "1b", 0.5, 0.5, 0], ["Pd", "2g", 0, 0.5, 0.6428], ["Ag", "1c", 0.5, 0.5, 0.5], ["P", "1d", 0, 0, 0.5], ["P", "2g", 0, 0.5, 0.872]], "relaxed_in": "r²SCAN", "starting_structure": "a calculated one from the Alexandria database"}, "ground_state": {"method": "r²SCAN", "program": "dft", "energy_above_hull_meV_per_atom": 141, "magnetic_order": "none"}, "notes_on_the_results": {"notes": ["The plasma frequency is 3.85 eV in the ab plane and 2.38 along c, with a root mean square of 3.43. On their own k-mesh, these sums have 0.42 states per eV and atom at the Fermi level.", "The resistivity times λ is 16.4 × 10⁻¹⁶ Ω m² in the ab plane and 35.7 along c, with a harmonic mean of 20.0."]}, "run_times": {"this_property": ["r²SCAN single point with band energies (10 atoms, 256 k-points, bands at 50 k-points): 31 s on 4 vCPUs (Intel Xeon).", "r²SCAN single point with band energies, 4 runs (10 atoms, 256 k-points): from 9 s (bands at 276 k-points) to 47 s (bands at 320 k-points) on 16 vCPUs, summing to 93 s.", "BoltzTraP2, band interpolation and Boltzmann transport, 3 runs (10 atoms, 6 bands): from 3 s (50 irreducible k-points) to 3 s (276 irreducible k-points) on 4 vCPUs (AMD EPYC), summing to 9 s.", "Together these used 27 vCPU-minutes."]}}